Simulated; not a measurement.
{"formula": "Nd2HgO4", "space_group": "C2/m", "property": "surface energy and band edges", "of": {"face": "(3 1 1)", "termination": "0.5 O (out of NdO), with half a plane of Hg at 0.38 Å, O at 0.66 Å, NdO0.5 (out of NdO) at 0.88 Å and NdO at 2.33 Å beneath it as cut"}, "method": {"name": "r²SCAN on a slab, with HSE06 for the band edges that are marked so", "program": "our DFT code", "known_error": "In our tests on ten faces, ionisation energies were on average 0.4 eV off in HSE06 and 0.8 in r²SCAN, and up to 1.1 and 1.7 too low (MgO), and seven faces' affinities 0.3 and 0.4 eV off on average, and up to 0.9 and 1.2; the surface energy is untested."}, "notes": ["The band edges are the crystal's own, and leave out the face's states in the gap.", "The cut isn't flat, but goes round some atoms.", "The cut breaks 14.3 Nd–O (2.32 to 2.56 Å) bonds per nm², for the two new faces together.", "The band edges leave out the 4f levels of Nd, which may really lie in the gap and set the ionisation energy or the affinity.", "The slab is bare and stoichiometric. A learned potential (PET-OMat) chose its cut and starting positions, from which r²SCAN relaxed it, with its middle held. A reconstruction may have been missed.", "The values leave out spin–orbit coupling.", "The remaining notes are on the crystal's structure and ground state.", "Nd is calculated as trivalent, with its 4f electrons held in the core, so their moment and levels are left out. Its PAW file is pslibrary's, regenerated with an added f projector that was set by agreement with VASP.", "The gap in r²SCAN is usually too narrow, but the 4f levels that are left out, above all Pr's and Tb's, can really lie inside a wide gap, and make the real one narrower still.", "The ground state's values with spin–orbit coupling are our DFT code's without it, plus the changes that VASP finds in r²SCAN, since our DFT code can't add it with our PAW files that hold 4f electrons in the core."], "structure": {"cell": {"a": 13.905, "b": 3.819, "c": 10.279, "beta": 121.03}, "sites": [["Nd", "4i", 0.1198, 0, 0.4588], ["Nd", "4i", 0.3406, 0, 0.2007], ["Hg", "4i", 0.3852, 0, 0.8388], ["O", "4i", 0.0805, 0, 0.6541], ["O", "4i", 0.2706, 0, 0.3883], ["O", "4i", 0.2974, 0, 0.9417], ["O", "4i", 0.4632, 0, 0.7231]], "relaxed_in": "r²SCAN", "starting_structure": "a calculated one from the Materials Project", "slab": {"atoms": 112, "thickness_A": 19.2, "surface_cell": {"a": 9.01, "b": 10.97, "gamma": 81.3}}}, "values": {"surface_energy_J_per_m2": 0.9, "ionisation_energy_eV": 5.79, "electron_affinity_eV": 3.0, "ionisation_energy_hse06_eV": 6.39, "electron_affinity_hse06_eV": 2.63, "gap_at_face_eV": 2.39, "filled_surface_states_above_valence_top_eV": 0.4, "tensile_surface_stress_averaged_over_directions_N_per_m": 0.8, "outer_atoms_move_out_from_slab_middle_A": {"O": -0.14}}, "ground_state": {"method": "r²SCAN", "program": "our DFT code", "energy_above_hull_meV_per_atom": 0, "magnetic_order_without_4f_moments": "none"}, "notes_on_the_results": {"notes": ["Another cut of this face gives 0.87 J/m²."]}, "run_times": {"this_property": ["The learned potential PET-OMat, first guess at the structure, which DFT may not use (14 atoms): 15 s on 4 vCPUs (AMD EPYC).", "The learned potential PET-OMat, screening and relaxations of candidate slabs, 3 runs (at most 128 atoms): from 53 s (1 face) to 7.9 min (17 faces) on 16 vCPUs, summing to 9.8 min.", "Our DFT code, r²SCAN relaxation in a fixed cell, 2 runs (28 atoms, cell with vacuum, 6 steps): 81 s (15 k-points) and 82 s (10 k-points) on 4 vCPUs (Intel Xeon).", "Our DFT code, r²SCAN relaxation in a fixed cell, 6 runs (cell with vacuum): from 33 s (42 atoms, 10 k-points, 6 steps) to 1.7 min (112 atoms, 4 k-points, 6 steps) on 16 vCPUs (Intel Xeon), summing to 6.6 min.", "Our DFT code, r²SCAN single point, 7 runs: from 15 s (14 atoms, 60 k-points) to 74 s (28 atoms, 12 k-points, cell with vacuum) on 4 vCPUs (Intel Xeon), summing to 4.7 min.", "Our DFT code, r²SCAN single point, 8 runs (cell with vacuum): from 28 s (70 atoms, 4 k-points) to 1.9 min (112 atoms, 6 k-points) on 16 vCPUs (Intel Xeon), summing to 7.9 min.", "Our DFT code, r²SCAN single point with band energies, 4 runs (cell with vacuum): from 33 s (42 atoms, 12 k-points, bands at 21 k-points) to 4.9 min (112 atoms, 6 k-points, bands at 14 k-points) on 16 vCPUs (Intel Xeon), summing to 9.8 min.", "Our DFT code, r²SCAN single point with band energies, 2 runs (14 atoms, bands at 1 k-point): 19 s (36 k-points) and 23 s (54 k-points) on 4 vCPUs (Intel Xeon).", "Our DFT code, HSE06 single point with band energies (14 atoms, 54 k-points, bands at 3 k-points): 3.0 min on 16 vCPUs (Intel Xeon).", "Our DFT code, HSE06 single point, 2 runs (28 atoms, 8 k-points, cell with vacuum): 6.2 to 9.3 min each on 16 vCPUs (Intel Xeon).", "Our DFT code, HSE06 single point, 2 runs (70 atoms, 4 k-points, cell with vacuum): 3.6 to 3.9 h each on 32 vCPUs (Intel Xeon).", "Together these used 254 vCPU-hours.", "These runs were for 4 cuts of its faces together."]}}